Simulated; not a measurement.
{"material": "amorphous Al₀.₈Ca₀.₂O₁.₀₂N₀.₂₅ on monolayer MoS₂", "family": "amorphous insulators on monolayer channels", "design": {"channel": "MoS2", "host": "Al", "guest": "Ca", "share": 0.2, "nitrogen": 0.2}, "what": "one periodic stack of amorphous Al₀.₈Ca₀.₂O₁.₀₂N₀.₂₅ and monolayer MoS₂, with two interfaces", "formula": "Al48Ca12Mo12H8N16O64S24", "method": "A stack is periodic, with one perfect trigonal prismatic sheet of 12 formula units between the two faces of a film of the insulator. The film was melted and quenched alone by the learned potential PET-MAD, with every mass set to 25 u, and four hydrogens on each face, which extra anions balance (two H₂O in an oxide). Restraints kept it within 21 Å, the anions apart, and each hydrogen on an anion near its face. That potential, with D3's dispersion, laid the sheet on the film and set the stack's height. Then r²SCAN+rVV10 relaxed its atoms for up to about eight steps at Γ, and r²SCAN at one other k-point lined up the sheet and the film's middle by the potentials at their atoms. The insulator's edges are medians over 6 cells of the glass alone, which PET-MAD quenched and r²SCAN relaxed. They are from PBE0 with 1/ε∞ of exact exchange, in one snapshot of PET-MAD's zero-point and 300 K vibrations. The sheet is cut from the 2H crystal, as r²SCAN+rVV10 relaxes that. Its edges are the free sheet's in HSE06, each moved as spin–orbit coupling moves r²SCAN's. The code is our DFT code, but for the crystal, the spin–orbit shifts and the glass's ε∞, which are VASP's.", "check_against_measurements": {"summary": "This method failed its check, against 20 barriers for holes by photoemission on MoS₂ and WS₂ of one or more layers. A change of insulator was 1.31 eV off (root mean square), where 0.5 was allowed and predicting no change gives 1.28. The values were 1.0 eV off, and the worst, one each of TiO₂ and ZnO, 2.5 eV. Three changes of channel on silica were 0.95 eV off, against 0.57. Six conduction edges by internal photoemission were from 0.4 eV too low to 1.4 eV too high. These figures are from before hydrogen was tethered to the anions in the melt. The channel's gap, which the barrier for electrons subtracts, is unchecked, as are the density, the permittivity and the bonds.", "properties": {}}, "caveats": ["The barriers rest on the dipoles of the film's faces, which the potential and the assumed amount of hydrogen set, and the standard errors leave that out. The potential feels no long-range field, and nothing keeps a film unpolarised. So a stack's barriers are for the film's middle, between faces whose own can differ by 2 eV. An insulator that is grown on a sheet may meet it quite differently, and its screening of the sheet's gap isn't included.", "A stack has a gap if r²SCAN gives it over 0.3 eV at its one k-point. The others are averaged in, and the mean is unsound if they are the majority.", "By our own rule, a cell is partly crystallised if its cations' strongest Bragg peak is over half a perfect crystal's. Glassy ones have 0.15 to 0.4 of it, and some lie between.", "The hybrid's gaps of these glasses can miss those of real films by about 2 eV either way. Silica's is 9.9 eV against a measured 8.9 (Afanas'ev and Stesmans, 2000).", "The quick quench leaves defects in some films, such as molecules of water, or silicon with under four anions."], "against_photoemission": "This very pair wasn't compared. In the check's Al₂O₃ on monolayer MoS₂, the insulator's conduction edge over the channel's valence edge is 0.31 eV above one group's measured value, and the barrier for holes is 0.61 eV below one group's measured value. In the check's Al₂O₃ on multilayer MoS₂, the barrier for holes is within 0.1 eV of the median of 2 series of measurements (whose values span 0.0 eV). Nitrogen moves the valence edge, and this design may miss by another amount.", "this_stack": {"electron_barrier_ev": 2.861, "hole_barrier_ev": 0.701, "r2scan_gap_at_one_k_point_ev": 0.984}, "mean_of_all_stacks": {"electron_barrier_ev": 2.554, "hole_barrier_ev": 1.006, "percent_with_a_gap": 87.5}, "partly_crystallised": false, "strongest_bragg_peak_of_the_cations": 0.271, "closest_pair_across_without_hydrogen": {"atoms": "S–O", "angstrom": 2.84}, "hydrogens_on_no_anion": 0, "oxygens_with_two_or_more_hydrogens": 0, "quench_ps": 14.7, "structure_from_learned_potential": {"lattice_angstrom": [[11.0, 0.0, 0.0], [-5.5, 9.526, 0.0], [0.0, 0.0, 25.257]], "sites_fractional": [["Mo", 0.1379, 0.6239, 0.0464], ["S", 0.8056, 0.2924, 0.9839], ["S", 0.8064, 0.289, 0.1064], ["Mo", 0.3059, 0.9588, 0.0465], ["S", 0.9723, 0.6242, 0.9849], ["S", 0.9725, 0.6244, 0.1083], ["Mo", 0.1397, 0.1238, 0.0458], ["S", 0.807, 0.7893, 0.9844], ["S", 0.8071, 0.7929, 0.1075], ["Mo", 0.3056, 0.4553, 0.0458], ["S", 0.9739, 0.1231, 0.9828], ["S", 0.9722, 0.1241, 0.1067], ["Mo", 0.4734, 0.792, 0.0461], ["S", 0.1386, 0.4572, 0.9849], ["S", 0.1367, 0.4537, 0.1058], ["Mo", 0.4735, 0.2918, 0.0464], ["S", 0.1389, 0.9568, 0.9846], ["S", 0.1394, 0.9586, 0.108], ["Mo", 0.6415, 0.6236, 0.0466], ["S", 0.3068, 0.2905, 0.9843], ["S", 0.306, 0.2904, 0.1077], ["Mo", 0.8064, 0.9576, 0.0451], ["S", 0.4748, 0.6241, 0.9851], ["S", 0.4721, 0.6236, 0.1069], ["Mo", 0.6399, 0.125, 0.0452], ["S", 0.3055, 0.7915, 0.9856], ["S", 0.3064, 0.7914, 0.1078], ["Mo", 0.806, 0.4574, 0.0464], ["S", 0.4729, 0.1262, 0.9849], ["S", 0.4743, 0.1255, 0.1077], ["Mo", 0.9732, 0.7909, 0.0465], ["S", 0.6401, 0.4577, 0.9849], ["S", 0.6398, 0.4573, 0.1084], ["Mo", 0.9708, 0.2883, 0.0446], ["S", 0.6385, 0.9572, 0.9837], ["S", 0.6404, 0.9599, 0.1066], ["Al", 0.1257, 0.1258, 0.6728], ["Al", 0.9905, 0.2709, 0.5018], ["Al", 0.2376, 0.7416, 0.2457], ["O", 0.1051, 0.259, 0.4549], ["Al", 0.1023, 0.8995, 0.253], ["Al", 0.3501, 0.0943, 0.46], ["Al", 0.4179, 0.9676, 0.5575], ["Ca", 0.0648, 0.3985, 0.2792], ["O", 0.5773, 0.5306, 0.4902], ["O", 0.6279, 0.3157, 0.7124], ["O", 0.0113, 0.8557, 0.7985], ["N", 0.8313, 0.4077, 0.2341], ["Al", 0.1125, 0.9681, 0.7475], ["Al", 0.7428, 0.2597, 0.7987], ["Al", 0.0247, 0.2864, 0.6081], ["O", 0.4949, 0.6173, 0.3844], ["O", 0.828, 0.7736, 0.6604], ["O", 0.1275, 0.75, 0.86], ["O", 0.0177, 0.4403, 0.4876], ["Al", 0.12, 0.8688, 0.4958], ["Ca", 0.8916, 0.929, 0.5872], ["Al", 0.5923, 0.9039, 0.2563], ["O", 0.2551, 0.4543, 0.7176], ["N", 0.286, 0.0025, 0.774], ["N", 0.9776, 0.132, 0.6485], ["O", 0.605, 0.4419, 0.394], ["O", 0.7466, 0.9396, 0.7236], ["O", 0.8778, 0.5308, 0.6789], ["O", 0.3619, 0.9593, 0.8769], ["N", 0.6448, 0.4987, 0.6069], ["O", 0.8424, 0.563, 0.3216], ["Al", 0.7163, 0.1354, 0.5889], ["Al", 0.3722, 0.7954, 0.4834], ["N", 0.2184, 0.5789, 0.2212], ["N", 0.537, 0.1712, 0.4344], ["Al", 0.6078, 0.4197, 0.7613], ["O", 0.9789, 0.7055, 0.4861], ["O", 0.6346, 0.8181, 0.2069], ["N", 0.312, 0.927, 0.4981], ["Al", 0.1314, 0.2719, 0.3871], ["Al", 0.7321, 0.4133, 0.5758], ["O", 0.392, 0.8013, 0.8061], ["O", 0.2568, 0.6484, 0.4456], ["O", 0.7575, 0.6554, 0.2334], ["O", 0.1476, 0.7298, 0.6385], ["Al", 0.9877, 0.9638, 0.4059], ["Al", 0.7907, 0.3414, 0.6887], ["O", 0.2962, 0.2974, 0.3627], ["O", 0.1285, 0.9642, 0.6754], ["O", 0.6482, 0.9789, 0.6219], ["O", 0.2794, 0.9191, 0.2335], ["Ca", 0.4472, 0.5976, 0.2265], ["Al", 0.2546, 0.3031, 0.7496], ["Al", 0.2198, 0.9352, 0.365], ["Ca", 0.2844, 0.6973, 0.6993], ["Ca", 0.313, 0.4146, 0.501], ["O", 0.4362, 0.57, 0.5742], ["O", 0.3062, 0.6271, 0.8863], ["O", 0.0846, 0.9129, 0.5626], ["Ca", 0.0417, 0.1475, 0.8422], ["Al", 0.0757, 0.4061, 0.745], ["O", 0.1677, 0.9964, 0.3115], ["O", 0.4208, 0.8059, 0.5548], ["O", 0.4248, 0.205, 0.2684], ["Al", 0.715, 0.9906, 0.4396], ["O", 0.9733, 0.9316, 0.2286], ["O", 0.443, 0.4549, 0.289], ["Ca", 0.966, 0.6269, 0.7968], ["O", 0.1161, 0.5759, 0.7595], ["O", 0.588, 0.0673, 0.2555], ["O", 0.8643, 0.1987, 0.2871], ["N", 0.4236, 0.3425, 0.7856], ["N", 0.7168, 0.3815, 0.5042], ["O", 0.5356, 0.869, 0.4505], ["O", 0.301, 0.2525, 0.6815], ["O", 0.3893, 0.2579, 0.487], ["O", 0.6898, 0.0379, 0.3731], ["Al", 0.833, 0.0637, 0.3295], ["Al", 0.7589, 0.5901, 0.6622], ["O", 0.5524, 0.1459, 0.8064], ["Ca", 0.4249, 0.1327, 0.6856], ["N", 0.9115, 0.5112, 0.4118], ["N", 0.5225, 0.7317, 0.6705], ["Al", 0.4664, 0.463, 0.3577], ["O", 0.9169, 0.5288, 0.5702], ["Al", 0.7364, 0.2425, 0.2703], ["Al", 0.9051, 0.1117, 0.7165], ["Al", 0.9711, 0.6728, 0.3706], ["O", 0.7501, 0.4285, 0.8009], ["Al", 0.8603, 0.5837, 0.2525], ["O", 0.0487, 0.7146, 0.2501], ["N", 0.868, 0.2641, 0.7368], ["Al", 0.6703, 0.2044, 0.4837], ["N", 0.1637, 0.2486, 0.2524], ["Al", 0.3788, 0.171, 0.8144], ["O", 0.8342, 0.9301, 0.444], ["O", 0.485, 0.9639, 0.7161], ["Al", 0.4357, 0.9697, 0.7822], ["O", 0.1345, 0.3194, 0.5552], ["O", 0.6594, 0.5848, 0.7245], ["Al", 0.1719, 0.9229, 0.8407], ["Ca", 0.7002, 0.6934, 0.4263], ["O", 0.1548, 0.7523, 0.3596], ["O", 0.4067, 0.9986, 0.3442], ["Al", 0.5646, 0.37, 0.4642], ["Al", 0.085, 0.5113, 0.4226], ["Al", 0.9085, 0.5229, 0.4908], ["Al", 0.1674, 0.8912, 0.6182], ["Al", 0.416, 0.048, 0.2727], ["Ca", 0.3413, 0.5622, 0.807], ["O", 0.5884, 0.1019, 0.5417], ["Al", 0.5748, 0.1137, 0.3734], ["O", 0.6809, 0.7762, 0.5603], ["Al", 0.3187, 0.2682, 0.2898], ["O", 0.0418, 0.4276, 0.648], ["O", 0.1472, 0.3508, 0.8019], ["Al", 0.7914, 0.827, 0.2366], ["Al", 0.5968, 0.92, 0.6858], ["Al", 0.0101, 0.5618, 0.628], ["O", 0.2249, 0.102, 0.8582], ["O", 0.88, 0.2027, 0.562], ["O", 0.1175, 0.422, 0.3699], ["O", 0.3511, 0.0003, 0.6137], ["N", 0.1648, 0.9892, 0.4299], ["O", 0.9904, 0.1024, 0.3638], ["Ca", 0.4208, 0.4766, 0.6526], ["O", 0.9145, 0.7942, 0.3795], ["Ca", 0.3944, 0.7424, 0.3689], ["Al", 0.5278, 0.7581, 0.5922], ["Al", 0.6034, 0.5907, 0.5549], ["Al", 0.2962, 0.7748, 0.867], ["O", 0.4159, 0.787, 0.2768], ["O", 0.6793, 0.2666, 0.3343], ["N", 0.8333, 0.2131, 0.8523], ["N", 0.0749, 0.1186, 0.7468], ["Al", 0.6919, 0.7595, 0.7005], ["O", 0.7395, 0.9079, 0.2929], ["O", 0.7274, 0.2797, 0.6231], ["O", 0.8009, 0.1609, 0.468], ["Al", 0.753, 0.4288, 0.3681], ["H", 0.189, 0.2759, 0.2137], ["H", 0.1393, 0.5342, 0.1941], ["H", 0.0839, 0.1465, 0.2496], ["H", 0.8381, 0.3942, 0.1947], ["H", 0.3954, 0.0149, 0.9089], ["H", 0.7658, 0.1628, 0.8828], ["H", 0.9076, 0.3042, 0.8697], ["H", 0.2516, 0.5685, 0.9155]]}, "structure_after_r2scan": {"lattice_angstrom": [[11.0, 0.0, 0.0], [-5.5, 9.526, 0.0], [0.0, 0.0, 25.257]], "sites_fractional": [["Mo", 0.1489, 0.6145, 0.0458], ["S", 0.8155, 0.283, 0.9832], ["S", 0.8153, 0.2786, 0.1062], ["Mo", 0.3155, 0.9482, 0.0452], ["S", 0.9822, 0.6148, 0.984], ["S", 0.9825, 0.6145, 0.1081], ["Mo", 0.149, 0.1143, 0.0448], ["S", 0.8158, 0.7798, 0.9837], ["S", 0.8161, 0.783, 0.1077], ["Mo", 0.316, 0.447, 0.0452], ["S", 0.9825, 0.1133, 0.9819], ["S", 0.982, 0.1143, 0.1066], ["Mo", 0.4826, 0.7817, 0.0457], ["S", 0.1492, 0.448, 0.9835], ["S", 0.1475, 0.4447, 0.1062], ["Mo", 0.4829, 0.2818, 0.0451], ["S", 0.1479, 0.9466, 0.9835], ["S", 0.1496, 0.949, 0.1074], ["Mo", 0.6502, 0.6145, 0.0461], ["S", 0.3162, 0.2816, 0.9831], ["S", 0.3158, 0.2803, 0.1071], ["Mo", 0.8153, 0.9475, 0.0447], ["S", 0.4844, 0.6148, 0.9843], ["S", 0.4819, 0.6136, 0.1075], ["Mo", 0.6484, 0.1142, 0.044], ["S", 0.3157, 0.7815, 0.9844], ["S", 0.3156, 0.7818, 0.1077], ["Mo", 0.8159, 0.4481, 0.0458], ["S", 0.4814, 0.1148, 0.9828], ["S", 0.4833, 0.1149, 0.1069], ["Mo", 0.9824, 0.7813, 0.046], ["S", 0.6503, 0.4489, 0.9837], ["S", 0.649, 0.4469, 0.108], ["Mo", 0.9816, 0.2797, 0.044], ["S", 0.648, 0.9463, 0.9827], ["S", 0.6499, 0.9503, 0.1063], ["Al", 0.1274, 0.1221, 0.6719], ["Al", 0.9819, 0.2747, 0.5024], ["Al", 0.2323, 0.7443, 0.2451], ["O", 0.0979, 0.2642, 0.4555], ["Al", 0.0981, 0.9017, 0.2517], ["Al", 0.3442, 0.0972, 0.4605], ["Al", 0.413, 0.97, 0.5577], ["Ca", 0.0585, 0.4024, 0.2797], ["O", 0.5687, 0.5339, 0.4913], ["O", 0.6618, 0.3179, 0.7252], ["O", 0.0103, 0.864, 0.8026], ["N", 0.8251, 0.4096, 0.2326], ["Al", 0.1138, 0.9667, 0.7481], ["Al", 0.7291, 0.2727, 0.793], ["Al", 0.0139, 0.2808, 0.6085], ["O", 0.4916, 0.6234, 0.3833], ["O", 0.8226, 0.7759, 0.6597], ["O", 0.152, 0.772, 0.8653], ["O", 0.0082, 0.4441, 0.4889], ["Al", 0.1145, 0.8706, 0.4963], ["Ca", 0.8888, 0.9292, 0.5864], ["Al", 0.5883, 0.9083, 0.2559], ["O", 0.2432, 0.4493, 0.7211], ["N", 0.2839, 0.999, 0.7779], ["N", 0.9792, 0.1297, 0.6485], ["O", 0.5993, 0.4465, 0.3944], ["O", 0.7491, 0.9409, 0.7243], ["O", 0.8774, 0.5393, 0.6776], ["O", 0.4425, 0.9376, 0.8654], ["N", 0.6335, 0.497, 0.609], ["O", 0.8384, 0.5648, 0.321], ["Al", 0.7065, 0.1356, 0.5901], ["Al", 0.3668, 0.7969, 0.4842], ["N", 0.2122, 0.5819, 0.2188], ["N", 0.53, 0.1743, 0.4344], ["Al", 0.6146, 0.4295, 0.7641], ["O", 0.9677, 0.7111, 0.4859], ["O", 0.6309, 0.8225, 0.2059], ["N", 0.3061, 0.9285, 0.4983], ["Al", 0.1259, 0.2748, 0.3877], ["Al", 0.7232, 0.4145, 0.5766], ["O", 0.3737, 0.7775, 0.7919], ["O", 0.2499, 0.65, 0.4462], ["O", 0.7527, 0.6585, 0.2323], ["O", 0.152, 0.7287, 0.639], ["Al", 0.9817, 0.9654, 0.4061], ["Al", 0.8224, 0.3529, 0.6863], ["O", 0.2911, 0.3011, 0.3629], ["O", 0.1245, 0.9582, 0.6772], ["O", 0.638, 0.9801, 0.6242], ["O", 0.2756, 0.9217, 0.232], ["Ca", 0.441, 0.6031, 0.2289], ["Al", 0.2527, 0.2975, 0.7481], ["Al", 0.2144, 0.9399, 0.3644], ["Ca", 0.2736, 0.6924, 0.7082], ["Ca", 0.306, 0.4172, 0.5026], ["O", 0.4291, 0.5733, 0.5765], ["O", 0.3137, 0.619, 0.8811], ["O", 0.0845, 0.913, 0.5648], ["Ca", 0.0399, 0.1373, 0.8413], ["Al", 0.0721, 0.4012, 0.7559], ["O", 0.1646, 0.0007, 0.3097], ["O", 0.4171, 0.8092, 0.5551], ["O", 0.4191, 0.2091, 0.2663], ["Al", 0.7088, 0.9938, 0.4395], ["O", 0.9694, 0.9328, 0.2254], ["O", 0.4383, 0.4578, 0.289], ["Ca", 0.961, 0.6301, 0.8072], ["O", 0.0927, 0.5651, 0.766], ["O", 0.5826, 0.0704, 0.2544], ["O", 0.8587, 0.2024, 0.2871], ["N", 0.424, 0.3472, 0.7839], ["N", 0.7089, 0.3847, 0.5048], ["O", 0.5295, 0.8713, 0.4504], ["O", 0.3028, 0.2518, 0.6814], ["O", 0.3814, 0.2602, 0.4877], ["O", 0.684, 0.0408, 0.3726], ["Al", 0.8284, 0.0679, 0.3297], ["Al", 0.7571, 0.5943, 0.6616], ["O", 0.5417, 0.1606, 0.8116], ["Ca", 0.459, 0.1563, 0.6816], ["N", 0.9058, 0.5149, 0.4118], ["N", 0.5171, 0.7352, 0.6735], ["Al", 0.4617, 0.4674, 0.3579], ["O", 0.9068, 0.5373, 0.5699], ["Al", 0.7304, 0.246, 0.2702], ["Al", 0.9082, 0.1129, 0.7166], ["Al", 0.9659, 0.6763, 0.3705], ["O", 0.7462, 0.4461, 0.8098], ["Al", 0.855, 0.5859, 0.252], ["O", 0.0442, 0.7165, 0.2485], ["N", 0.8804, 0.2656, 0.7383], ["Al", 0.6634, 0.2079, 0.4838], ["N", 0.1579, 0.2531, 0.2533], ["Al", 0.3834, 0.177, 0.8145], ["O", 0.8282, 0.9331, 0.4439], ["O", 0.5099, 0.9949, 0.723], ["Al", 0.4412, 0.9727, 0.7881], ["O", 0.1267, 0.3273, 0.5562], ["O", 0.6572, 0.5865, 0.7248], ["Al", 0.1705, 0.9286, 0.8401], ["Ca", 0.6947, 0.6962, 0.4273], ["O", 0.1495, 0.757, 0.3583], ["O", 0.4018, 0.003, 0.3431], ["Al", 0.5567, 0.3728, 0.4648], ["Al", 0.0768, 0.5122, 0.4237], ["Al", 0.8992, 0.5278, 0.4907], ["Al", 0.1695, 0.8913, 0.62], ["Al", 0.4101, 0.052, 0.2721], ["Ca", 0.3667, 0.5454, 0.8066], ["O", 0.5824, 0.1055, 0.542], ["Al", 0.5689, 0.1176, 0.3733], ["O", 0.6744, 0.7779, 0.5626], ["Al", 0.3136, 0.271, 0.2901], ["O", 0.0025, 0.4128, 0.6458], ["O", 0.1526, 0.3472, 0.8082], ["Al", 0.7874, 0.8305, 0.2362], ["Al", 0.5953, 0.9249, 0.6894], ["Al", 0.0061, 0.5683, 0.6258], ["O", 0.2385, 0.1041, 0.863], ["O", 0.8695, 0.197, 0.5628], ["O", 0.1111, 0.4246, 0.3701], ["O", 0.3527, 0.004, 0.6159], ["N", 0.1594, 0.9919, 0.4297], ["O", 0.9855, 0.1055, 0.3639], ["Ca", 0.4143, 0.4804, 0.6538], ["O", 0.908, 0.7972, 0.3784], ["Ca", 0.3879, 0.7457, 0.37], ["Al", 0.5222, 0.7632, 0.5946], ["Al", 0.5951, 0.5927, 0.5565], ["Al", 0.3041, 0.7626, 0.8572], ["O", 0.411, 0.7886, 0.2755], ["O", 0.6735, 0.2704, 0.334], ["N", 0.8134, 0.216, 0.8479], ["N", 0.0789, 0.1187, 0.747], ["Al", 0.6883, 0.762, 0.7004], ["O", 0.7371, 0.9131, 0.2917], ["O", 0.7131, 0.2778, 0.6259], ["O", 0.7943, 0.1647, 0.4677], ["Al", 0.7471, 0.4323, 0.3685], ["H", 0.1841, 0.2847, 0.215], ["H", 0.1278, 0.5366, 0.194], ["H", 0.0789, 0.1511, 0.2498], ["H", 0.8372, 0.3963, 0.1936], ["H", 0.4839, 0.0147, 0.8901], ["H", 0.759, 0.1932, 0.8825], ["H", 0.9118, 0.2963, 0.8565], ["H", 0.2513, 0.5563, 0.908]]}, "definitions": "The barrier for holes is the channel's valence edge less the insulator's, and that for electrons is the insulator's conduction edge less the channel's. By our own rule, the glass's valence edge passes over one filled level for every 20 anions, which in oxides usually puts it 0.2 to 0.7 eV under the highest, and with nitrogen can put it further. Its conduction edge passes over up to as many empty levels that are spread over fewer than ten atoms.", "run_times": ["r²SCAN and HSE06 on the channel in our DFT code, 2 runs (3 to 12 atoms): 8 to 30 s each on 16 vCPUs (AMD EPYC, Intel Xeon).", "melt, quench and vibrations of the glass with PET-MAD, 6 runs (125 atoms): 1,982 to 4,266 s each on 4 vCPUs (AMD EPYC).", "r²SCAN relaxation of the glass in our DFT code, 6 runs (125 atoms): 83 to 219 s each on 16 vCPUs (AMD EPYC, Intel Xeon).", "levels of the glass in our DFT code, once with HSE06 and twice with dielectric-dependent PBE0, 6 runs (125 atoms): 193 to 330 s each on 16 vCPUs (AMD EPYC, Intel Xeon).", "melt and quench of the film with PET-MAD, 16 runs (148 atoms): 2,238 to 3,817 s each on 4 vCPUs (AMD EPYC).", "relaxation of the sheet on the film with PET-MAD and D3, 16 runs (184 atoms): 375 to 925 s each on 4 vCPUs (AMD EPYC).", "r²SCAN+rVV10 relaxation of the stack in our DFT code, 16 runs (184 atoms): 57 to 142 s each on 16 vCPUs (AMD EPYC, Intel Xeon)."]}